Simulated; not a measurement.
{"material": "amorphous SiO₂/largely crystalline HfO₂ with an oxide layer of W, at 10.9×10¹⁴ cations/cm²", "family": "thinner and thicker dipole layers between amorphous silica and largely crystalline hafnia", "design": {"dopant": "W", "codopant": null, "share": 50, "cations": 12}, "added_cations_1e14_per_cm2": {"W": 10.88}, "method": "Learned potentials made this structure. NEP89 quenched the two films, and PET-MAD relaxed them, and then, with every mass set to 25 u, melted the middle of the stack at 5000 K, held it at 3200 K for 4.5 ps, cooled it to 1400 K in 9 ps and then to 100 K, and relaxed it. r²SCAN at 500 eV (PAW, Γ point, dipole correction) then relaxed it for up to 12 steps, towards 0.12 eV/Å. Atoms tagged 0 stayed where the potentials put them, and those tagged 2 moved as one body. The undoped stacks' and crystalline oxides' values were calculated beforehand in the DFT code, with the same PAW files. A threshold shift is the vacuum step of a blank, which is the same stack with a layer of HfO₂, less this stack's. Each film's order is measured by the strongest Bragg peak of its outermost 12 cations, which is 1 in a perfect crystal. With only that many atoms, even a glass has a sizeable peak by chance. They are mostly atoms that are held during the melt, so either film can be less ordered nearer the layer. A cell counts only if a chain of bonds to oxygen joins the silica to the hafnia. By our own rule, a bond is within 1.25 times the sum of two covalent radii, or 3.1 Å for Ag, Cd, Hg, Tl, Pb, Bi and Po. This test wasn't applied to the blank's cells, or to those of the check against measurements. The blank's layer has as many cations as this one. What HSE06 adds to the blank is taken from a blank with eight.", "check_against_measurements": "At this dose the method failed its check. With La, Al and Y, mean shifts from the blank were 0.37 V off, where predicting no shift gives 0.29, though the three came out in the measured order. From the stack with no layer, which wasn't the check's zero, they were 0.20 V off. The measured values were interpolated or scaled from other doses, and the other elements and quantities are unchecked at this one. No measured shift was compared for W.", "limits": "There is no silicon channel, gate metal or fixed charge, and the layer was put at the interface by hand. The potentials have no explicit long-range electrostatics. PET-MAD's energies favour large dipoles more than r²SCAN's do, so it probably exaggerates differences between layers. The slab's free faces can set its gap. The melt's height is fixed by an assumed volume for each oxide, which the added thickness mostly repeats.", "zero_of_the_shifts": "The blank only adds HfO₂ to HfO₂, which should shift nothing, yet its vacuum step lies 0.41 ± 0.05 V from that of the stack with no layer, for an unknown cause. So the zero of these shifts is unsure by about that much, and those from the blank were mostly more negative than the measured ones. This layer's mean shift is negative from the blank and positive from the stack with no layer, so the calculation doesn't show which way it moves a threshold.", "threshold_shift_of_all_cells_V": {"mean": -0.392, "standard_error": 0.086, "cells": 108, "mean_from_the_stack_with_no_layer": 0.01}, "r2SCAN": {"vacuum_step_hafnia_less_silica_eV": -1.662, "slab_gap_eV": 2.975, "highest_filled_state_shares": {"Si": 0.0, "O": 0.96, "Hf": 0.01, "W": 0.03}, "lowest_empty_state_shares": {"Si": 0.0, "O": 0.4, "Hf": 0.01, "W": 0.58}, "threshold_shift_V": -0.483, "largest_force_left_eV_per_angstrom": 0.11, "dopants": {"W": {"effective_coordination_number": 4.21, "oxygen_bond_angstrom": 1.817, "share_of_its_oxygens_on_Si": 0.1, "share_of_its_oxygens_on_Hf": 0.24}}, "strongest_Bragg_peak_of_the_outermost": {"Hf": 1.0, "Si": 0.55}, "fewest_bonds_to_cut_to_part_the_films": 4, "Si_O_Si_bridges": 46, "oxygens_on_one_Si": 4, "O_O_bonds": 0}, "structure_from_the_learned_potentials": {"cell_angstrom": [10.5, 10.5, 33.0], "elements": "Si O O Si O O Si O O O O O O O O O O O Si Si O Si O O O O Si Si O O Si O O Si Si O Si O Si Si O O O O Si Si O O O O O O O Si Si O O O Si Si Si O O Si O O O Si O O O Si O Hf Hf O Hf O O O Hf O O Hf O O O O O O Hf Hf Hf O O O O Hf O Hf Hf O O Hf Hf O O Hf O Hf Hf O Hf O Hf O Hf O O O O O Hf O O Hf O O O Hf O O O O O O O O O O O Hf O Hf O O O O W O O W O W W O O W O O W O W O O W O O O O O O O O O O O O O O O W O W O W O O O O O W", "tags": "110110010111001001101111011001000100010100000111100100100011011010001010111222122112212221121211222211121221122221121111221122121121211221221112111111111111111111111111111111111111111111111111", "positions_angstrom": [[4.094, 9.708, 11.594], [3.445, 6.7, 9.892], [6.627, 9.704, 5.513], [9.398, 1.158, 10.969], [7.884, 6.262, 12.235], [6.718, 4.893, 7.707], [4.509, 2.993, 8.42], [5.89, 2.904, 9.244], [7.6, 8.615, 7.805], [0.006, 0.593, 12.066], [5.32, 5.842, 11.58], [7.022, 9.482, 10.393], [5.556, 5.339, 5.37], [1.045, 4.351, 6.03], [4.083, 9.799, 9.978], [8.348, 3.036, 8.37], [1.243, 9.675, 5.644], [7.45, 4.623, 10.335], [1.433, 4.914, 12.295], [0.204, 8.68, 6.42], [4.116, 8.143, 12.0], [6.982, 10.284, 11.802], [2.751, 10.416, 12.188], [0.012, 5.693, 12.409], [4.457, 6.346, 7.489], [7.881, 1.115, 11.502], [3.899, 6.632, 11.446], [7.862, 9.688, 6.59], [9.864, 2.401, 6.333], [1.486, 4.07, 10.9], [4.021, 10.445, 8.53], [7.293, 3.114, 5.922], [2.915, 6.08, 5.396], [0.898, 2.859, 9.991], [3.371, 5.82, 8.552], [4.822, 3.277, 6.84], [7.117, 3.914, 8.95], [9.572, 0.192, 9.651], [1.555, 5.878, 6.286], [6.849, 5.949, 11.038], [3.652, 4.265, 8.969], [3.831, 10.454, 5.409], [1.917, 5.953, 7.867], [3.85, 1.557, 8.619], [6.113, 4.17, 6.368], [1.418, 0.211, 11.327], [6.824, 7.028, 9.828], [8.715, 3.99, 13.432], [5.404, 0.005, 12.129], [1.891, 1.73, 6.262], [5.171, 9.845, 7.548], [1.71, 1.481, 10.335], [8.015, 0.734, 7.078], [0.844, 2.901, 6.767], [9.059, 5.558, 13.124], [9.223, 9.119, 5.912], [2.683, 10.059, 7.694], [0.941, 3.118, 8.38], [10.324, 9.242, 9.515], [7.649, 8.342, 9.422], [2.395, 0.167, 6.207], [2.721, 5.9, 12.285], [8.775, 5.797, 17.251], [8.362, 2.306, 6.899], [1.11, 9.327, 10.497], [4.749, 7.971, 5.49], [0.517, 7.113, 6.029], [4.431, 6.442, 5.875], [9.205, 8.129, 9.883], [0.293, 8.938, 8.027], [9.876, 2.639, 10.542], [5.069, 9.499, 5.949], [7.63, 8.837, 21.656], [6.286, 2.13, 23.556], [9.201, 0.298, 21.977], [3.637, 9.124, 25.811], [4.754, 7.375, 26.1], [6.12, 0.372, 27.572], [2.256, 0.477, 23.691], [3.636, 5.629, 25.811], [4.752, 0.374, 26.097], [8.474, 0.064, 20.074], [9.852, 2.234, 22.053], [7.418, 9.118, 27.2], [3.637, 2.126, 25.809], [2.269, 7.077, 23.289], [8.888, 5.621, 25.812], [6.164, 2.118, 25.614], [8.562, 0.368, 27.622], [7.602, 5.749, 21.951], [8.953, 7.286, 22.357], [2.169, 9.122, 27.204], [1.001, 5.551, 23.575], [3.313, 3.876, 27.624], [10.163, 9.012, 22.146], [4.978, 3.844, 23.944], [8.562, 3.866, 27.621], [4.752, 3.877, 26.097], [8.567, 7.37, 27.628], [7.414, 2.117, 27.198], [3.661, 0.36, 22.254], [7.484, 3.748, 23.462], [0.552, 0.428, 20.694], [2.167, 2.124, 27.2], [3.884, 7.557, 22.097], [0.871, 3.875, 27.573], [8.889, 9.118, 25.811], [1.149, 9.091, 23.486], [4.698, 5.601, 22.153], [10.006, 7.37, 26.103], [10.002, 3.869, 26.098], [0.918, 9.113, 25.62], [7.417, 5.619, 27.2], [10.28, 0.378, 23.881], [6.411, 9.166, 23.454], [3.318, 7.377, 27.63], [0.975, 2.165, 23.406], [7.522, 7.439, 23.808], [4.902, 2.04, 22.116], [5.044, 0.329, 24.003], [6.165, 9.116, 25.616], [6.125, 7.37, 27.574], [3.777, 3.76, 22.057], [2.234, 3.939, 23.385], [6.121, 3.873, 27.572], [2.166, 5.625, 27.203], [2.516, 3.942, 16.545], [0.914, 2.118, 25.616], [7.523, 0.519, 23.153], [8.822, 4.051, 21.898], [6.165, 5.62, 25.615], [10.3, 7.352, 24.02], [0.915, 5.618, 25.618], [10.247, 3.841, 23.996], [9.037, 7.399, 20.209], [3.313, 0.376, 27.622], [8.886, 2.117, 25.808], [5.032, 9.267, 22.006], [0.875, 7.369, 27.579], [0.871, 0.374, 27.573], [6.184, 1.449, 18.857], [6.278, 5.624, 23.471], [5.018, 7.465, 23.875], [10.003, 0.369, 26.098], [2.454, 4.893, 20.586], [1.267, 7.967, 19.135], [7.963, 3.26, 18.034], [6.537, 8.393, 18.964], [7.919, 9.998, 14.984], [1.411, 0.137, 18.123], [0.914, 5.028, 18.353], [5.009, 7.165, 18.423], [10.496, 2.379, 18.808], [7.732, 6.313, 15.952], [6.211, 3.606, 19.321], [6.142, 3.11, 12.816], [5.334, 3.388, 17.62], [1.791, 1.127, 19.659], [7.298, 3.146, 20.766], [6.376, 5.351, 19.208], [5.66, 1.568, 17.131], [7.602, 8.225, 15.486], [9.634, 3.816, 18.286], [7.616, 9.568, 13.127], [9.236, 8.944, 18.144], [2.534, 4.554, 18.841], [4.399, 7.347, 20.124], [9.55, 10.1, 15.428], [4.124, 0.86, 17.028], [2.293, 2.109, 21.626], [7.021, 4.842, 15.177], [3.779, 5.693, 18.158], [9.053, 6.327, 14.552], [10.247, 3.701, 16.326], [9.347, 4.514, 19.891], [1.002, 8.158, 16.424], [4.597, 3.611, 20.129], [4.12, 8.345, 17.601], [3.286, 0.317, 20.105], [6.874, 0.223, 16.334], [7.95, 1.4, 14.242], [1.303, 3.355, 15.425], [2.515, 2.721, 18.88], [7.167, 3.057, 14.16], [1.526, 4.003, 13.662], [8.106, 8.814, 19.69], [1.465, 1.668, 15.351], [10.194, 5.622, 22.08], [5.975, 2.468, 15.432], [2.531, 9.127, 22.008], [6.183, 6.662, 16.947], [0.606, 8.929, 17.888]]}, "structure_after_r2SCAN": {"cell_angstrom": [10.5, 10.5, 33.0], "elements": "Si O O Si O O Si O O O O O O O O O O O Si Si O Si O O O O Si Si O O Si O O Si Si O Si O Si Si O O O O Si Si O O O O O O O Si Si O O O Si Si Si O O Si O O O Si O O O Si O Hf Hf O Hf O O O Hf O O Hf O O O O O O Hf Hf Hf O O O O Hf O Hf Hf O O Hf Hf O O Hf O Hf Hf O Hf O Hf O Hf O O O O O Hf O O Hf O O O Hf O O O O O O O O O O O Hf O Hf O O O O W O O W O W W O O W O O W O W O O W O O O O O O O O O O O O O O O W O W O W O O O O O W", "tags": "110110010111001001101111011001000100010100000111100100100011011010001010111222122112212221121211222211121221122221121111221122121121211221221112111111111111111111111111111111111111111111111111", "positions_angstrom": [[4.108, 9.765, 11.596], [3.464, 6.732, 9.873], [6.627, 9.704, 5.513], [9.416, 1.228, 10.924], [7.895, 6.372, 12.166], [6.718, 4.893, 7.707], [4.509, 2.993, 8.42], [5.889, 2.912, 9.249], [7.6, 8.615, 7.805], [-0.008, 0.638, 12.039], [5.336, 5.887, 11.561], [7.004, 9.551, 10.335], [5.556, 5.339, 5.37], [1.045, 4.351, 6.03], [4.082, 9.818, 9.981], [8.348, 3.036, 8.37], [1.243, 9.675, 5.644], [7.458, 4.663, 10.314], [1.44, 5.04, 12.168], [0.204, 8.68, 6.42], [4.166, 8.199, 11.992], [6.99, 10.382, 11.716], [2.762, 10.461, 12.192], [0.04, 5.857, 12.263], [4.457, 6.346, 7.489], [7.876, 1.214, 11.395], [3.93, 6.698, 11.422], [7.862, 9.688, 6.59], [9.864, 2.401, 6.333], [1.502, 4.218, 10.775], [4.021, 10.445, 8.53], [7.293, 3.114, 5.922], [2.915, 6.08, 5.396], [0.921, 2.928, 9.986], [3.371, 5.82, 8.552], [4.822, 3.277, 6.84], [7.117, 3.914, 8.95], [9.613, 0.272, 9.602], [1.555, 5.878, 6.286], [6.852, 5.996, 10.994], [3.652, 4.265, 8.969], [3.831, 10.454, 5.409], [1.917, 5.953, 7.867], [3.85, 1.557, 8.619], [6.113, 4.17, 6.368], [1.43, 0.273, 11.334], [6.822, 7.075, 9.796], [8.801, 4.129, 13.326], [5.423, 0.079, 12.106], [1.891, 1.73, 6.262], [5.171, 9.845, 7.548], [1.744, 1.577, 10.395], [8.015, 0.734, 7.078], [0.844, 2.901, 6.767], [9.113, 5.704, 13.008], [9.223, 9.119, 5.912], [2.683, 10.059, 7.694], [0.941, 3.118, 8.38], [10.339, 9.304, 9.505], [7.657, 8.386, 9.416], [2.395, 0.167, 6.207], [2.741, 5.989, 12.265], [8.718, 5.931, 17.083], [8.362, 2.306, 6.899], [1.131, 9.406, 10.476], [4.749, 7.971, 5.49], [0.517, 7.113, 6.029], [4.431, 6.442, 5.875], [9.205, 8.216, 9.912], [0.293, 8.938, 8.027], [9.906, 2.718, 10.553], [5.069, 9.499, 5.949], [7.524, 9.139, 21.291], [6.128, 2.364, 23.168], [9.034, 0.49, 21.594], [3.459, 9.358, 25.424], [4.577, 7.61, 25.713], [5.942, 0.607, 27.185], [2.087, 0.706, 23.323], [3.458, 5.864, 25.425], [4.574, 0.609, 25.71], [8.42, 0.263, 19.638], [9.684, 2.432, 21.682], [7.24, 9.352, 26.814], [3.459, 2.361, 25.423], [2.112, 7.314, 22.915], [8.71, 5.856, 25.425], [5.986, 2.353, 25.227], [8.384, 0.603, 27.236], [7.468, 5.962, 21.625], [8.789, 7.524, 21.991], [1.992, 9.357, 26.818], [0.857, 5.795, 23.194], [3.135, 4.111, 27.237], [10.03, 9.219, 21.752], [4.796, 4.068, 23.563], [8.384, 4.101, 27.235], [4.574, 4.112, 25.711], [8.389, 7.605, 27.242], [7.237, 2.352, 26.811], [3.505, 0.594, 21.892], [7.309, 3.987, 23.156], [0.45, 0.615, 20.39], [1.989, 2.359, 26.813], [3.732, 7.791, 21.716], [0.693, 4.109, 27.187], [8.711, 9.352, 25.424], [0.992, 9.317, 23.105], [4.546, 5.835, 21.791], [9.828, 7.604, 25.716], [9.824, 4.104, 25.712], [0.74, 9.348, 25.234], [7.24, 5.854, 26.814], [10.112, 0.586, 23.489], [6.254, 9.415, 23.068], [3.141, 7.611, 27.244], [0.813, 2.378, 23.011], [7.347, 7.689, 23.429], [4.746, 2.273, 21.729], [4.871, 0.568, 23.615], [5.988, 9.351, 25.23], [5.947, 7.605, 27.187], [3.618, 3.986, 21.714], [2.055, 4.165, 23.026], [5.943, 4.108, 27.185], [1.989, 5.86, 26.817], [2.466, 4.083, 16.279], [0.736, 2.353, 25.229], [7.362, 0.762, 22.791], [8.708, 4.277, 21.647], [5.987, 5.854, 25.229], [10.131, 7.588, 23.642], [0.737, 5.853, 25.231], [10.05, 4.084, 23.581], [8.826, 7.582, 19.854], [3.135, 0.61, 27.235], [8.709, 2.352, 25.421], [4.89, 9.493, 21.618], [0.698, 7.604, 27.192], [0.694, 0.609, 27.186], [6.056, 1.618, 18.637], [6.113, 5.862, 23.1], [4.846, 7.708, 23.498], [9.825, 0.603, 25.712], [2.303, 5.144, 20.278], [1.098, 8.106, 18.709], [7.847, 3.43, 17.768], [6.376, 8.647, 18.598], [7.978, 10.168, 14.858], [1.284, 0.27, 17.77], [0.826, 5.139, 18.041], [4.868, 7.394, 18.044], [10.392, 2.51, 18.487], [7.72, 6.478, 15.757], [6.093, 3.86, 19.023], [6.244, 3.255, 12.626], [5.249, 3.56, 17.342], [1.642, 1.282, 19.288], [7.115, 3.382, 20.499], [6.298, 5.587, 18.918], [5.605, 1.716, 16.908], [7.645, 8.384, 15.319], [9.534, 3.972, 18.018], [7.7, 9.698, 13.022], [9.106, 9.035, 17.751], [2.459, 4.728, 18.551], [4.258, 7.596, 19.744], [9.593, 10.283, 15.383], [4.071, 1.014, 16.744], [2.152, 2.33, 21.285], [7.014, 5.026, 14.95], [3.66, 5.908, 17.824], [9.113, 6.475, 14.438], [10.154, 3.802, 16.06], [9.274, 4.629, 19.633], [0.923, 8.261, 16.017], [4.425, 3.902, 19.765], [3.966, 8.531, 17.183], [3.155, 0.512, 19.741], [6.851, 0.369, 16.149], [8.016, 1.547, 14.105], [1.236, 3.432, 15.218], [2.395, 2.894, 18.589], [7.233, 3.208, 13.993], [1.461, 4.047, 13.465], [7.981, 9.029, 19.287], [1.424, 1.745, 15.189], [10.046, 5.874, 21.718], [6.011, 2.629, 15.23], [2.389, 9.36, 21.649], [6.106, 6.851, 16.661], [0.476, 9.07, 17.445]]}, "notes_on_the_results": {"note": "This is one small cell. Its step scatters from cell to cell by 0.6 to 1.2 V, depending on the layer, so only the mean of many is a prediction. A state's shares are as the DFT code divides it among the atoms, and another division would give other shares. In 25 of the 108 cells in the mean, cutting 3 bonds or fewer would part the two films. The other 83 have a mean shift of −0.36 ± 0.10 V."}, "run_times": ["melt and quench of 2 cells with the learned potential PET-MAD, 64 runs (192 atoms): 2,823 to 6,207 s each on 4 vCPUs (AMD EPYC, Intel Xeon).", "r²SCAN relaxation, 128 runs (192 atoms): 179 to 1,510 s each on 16 vCPUs (AMD EPYC, Intel Xeon).", "HSE06 single point, 4 runs (192 atoms): 663 to 1,367 s each on 16 vCPUs (AMD EPYC, Intel Xeon)."]}